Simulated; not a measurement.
{"formula": "SrC2O2N2", "space_group": "R3c", "property": "point defect", "of": {"defect": "O vacancy", "site": ["O", "18b", 0.1704, 0.4175, 0.5421]}, "method": {"name": "r²SCAN supercell at one k-point, searched from several starting structures in PBEsol, corrected for its size, and set against HSE06's band edges", "program": "VASP 6.6.1, with our DFT code for the band edges and the permittivity, and pydefect 0.10.1 for the correction", "known_error": "Seven anion vacancies' levels were 0.6 eV from measured ones on average; formation energies were 0.5 eV off for Schottky and Frenkel pairs, nearly all in halides, and a like calculation of neutral oxygen vacancies was 0.8 eV off."}, "notes": ["The remaining notes are on the crystal's structure and ground state.", "The gap in r²SCAN is typically 20 to 30% too narrow, by our tests."], "caution": "Some of these results are doubtful; see the notes after them.", "values": {"host_band_gap_eV": 5.38, "stable_charges": [2, 1, 0, -1, -2], "further_charges_may_be_stable": true, "transition_levels": [{"charges": "+2/+1", "above_valence_band_eV": 0.53, "below_conduction_band_eV": 4.85}, {"charges": "+1/0", "above_valence_band_eV": 2.08, "below_conduction_band_eV": 3.3}, {"charges": "0/-1", "above_valence_band_eV": 4.83, "below_conduction_band_eV": 0.55}, {"charges": "-1/-2", "above_valence_band_eV": 5.06, "below_conduction_band_eV": 0.32}], "formation_energy_with_fermi_level_at_valence_band_top_eV": {"+2": -0.63, "+1": -0.1, "0": 1.98, "-1": 6.81, "-2": 11.87}, "formation_energy_with_fermi_level_in_mid_gap_eV": 1.98, "growth_for_these_energies": {"chemical_potentials_from_elements_at_0_K_eV": {"O": -2.82}, "in_equilibrium_with": ["elemental C", "solid SrCN₂ from the Materials Project", "solid SrCO₃ from the Materials Project"]}, "unpaired_electrons": {"+2": 0, "+1": 1, "0": 0, "-1": 1, "-2": 0}, "capture_of_a_carrier": {"charge_before": 1, "captures": "electron", "zero_phonon_line_eV": 3.3, "relaxation_energy_eV": 1.66, "mean_phonon_energy_meV": 110, "huang_rhys_factor": null, "classical_barrier_to_nonradiative_capture_eV": 0.4, "emission_peak_if_radiative_eV": 1.64, "emission_width_at_300_K_eV": 1.02}}, "structure": {"cell": {"a": 11.914, "c": 12.56}, "sites": [["Sr", "18b", 0.0049, 0.3573, 0], ["C", "18b", 0.1204, 0.022, 0.1416], ["C", "18b", 0.1263, 0.0423, 0.8811], ["O", "18b", 0.141, 0.4278, 0.8132], ["O", "18b", 0.1704, 0.4175, 0.5421], ["N", "18b", 0.023, 0.1247, 0.6405], ["N", "18b", 0.0442, 0.1306, 0.3827]], "relaxed_in": "r²SCAN", "starting_structure": "a measured one from the Crystallography Open Database"}, "ground_state": {"method": "r²SCAN", "program": "our DFT code", "energy_above_hull_meV_per_atom": 0, "magnetic_order": "none"}, "notes_on_the_results": {"notes": ["Charges from +2 to −2 were calculated, in a supercell of 84 atoms whose images lie 10.8 Å apart. There, at one mean-value k-point, away from Γ, VASP relaxed ten defect structures with PBEsol, and then, with r²SCAN, the best at each charge that the defect held. A relaxation stops, often at its first step in the second functional, once it is predicted to gain under 4 meV more in the first or 8 meV in the second, and that gain is counted. One that runs out of steps may have up to 50 meV left. The size correction (after Kumagai and Oba) uses a static permittivity of 8.8 to 8.9 by axis. Of two sites it is on the one that is lowest at a charge of +2, by 0.29 eV in PBEsol. Its other charges were started only there, and on another site its levels may differ.", "Aligned by the mean electrostatic potential, HSE06's valence-band top lies 0.54 eV below r²SCAN's, and its conduction-band bottom 0.39 eV above r²SCAN's, whose gap is 4.45 eV with the supercell's settings. Unless it is said below, a deep level stays put while those edges move, so its depth changes by that edge's shift.", "At a charge of +2, its nearest C (at first 1.29 Å away) moves about 0.3 Å outwards. At a charge of +1, with one unpaired electron and 63% of the atoms' spin on one C, its nearest C (at first 1.29 Å away) moves about 0.1 Å outwards. At a charge of 0, its nearest C (at first 1.29 Å away) moves about 0.15 Å inwards. At a charge of −1, with one unpaired electron and 32% of the atoms' spin on one C, its nearest C (at first 1.29 Å away) moves about 0.1 Å inwards. At a charge of −2, its nearest C (at first 1.29 Å away) moves about 0.3 Å outwards.", "By these energies the crystal can't form from N₂ and O₂ at 1000 K and 1 bar (−1.03 eV for N and −1.10 eV for O), so the growth that needs the least of those gases is taken, whether or not it is the best.", "At a charge of +1 the defect can capture an electron from the conduction-band bottom, which frees 3.30 eV. The atoms then move, by 8.0 amu^½ Å in mass-weighted distance, and give 1.66 eV to phonons, so the emission peaks at 1.64 eV. Of that relaxation, 0.45 eV is the correction for the cell's size, mostly for the ions' polarisation beyond it. The motion and its forces are only those within the cell. By the forces that set off that motion, the phonons' mean energy is 110 meV, and so the Huang–Rhys factor is 15. That makes the band 1.00 eV wide at half its height in the cold, and 1.02 eV at 300 K. The two states' parabolas cross 0.40 eV up, which is the classical barrier to capture without light. Any error in HSE06's gap passes into these energies. Stiff modes rule the phonons' mean energy, and far softer ones the atoms' motion, so that Huang–Rhys factor can't be trusted. The electron is taken from its band's edge, though by this method it first traps itself in this crystal, by 0.60 eV, which would lower the zero-phonon line by as much. In our tests in GaN, this method's emission peaks were 0.15 to 0.9 eV too low.", "With the Fermi level at the conduction-band bottom, N on O's site and a distant vacancy of N together cost 1.6 eV less, so there this vacancy may turn into such a pair.", "With the Fermi level less than 0.31 eV above the valence-band top its energy is below zero, so it would form until it had pushed the Fermi level back.", "The level (+2/+1) lies inside r²SCAN's own valence band, and would leave the gap if it moved with that edge to HSE06's. The level (−1/−2) lies inside r²SCAN's own conduction band, and would leave the gap if it moved with that edge to HSE06's. By this method, the last hole at a charge of +2 is bound hardly more deeply, if at all, than one that traps itself in the perfect crystal, which gains 0.55 eV with its self-interaction avoided. So it may belong or pass to the host, and that charge may not be stable. By this method, the last electron at a charge of −1 and −2 is bound hardly more deeply, if at all, than one that traps itself in the perfect crystal, which gains 0.60 eV with its self-interaction avoided. So it may belong or pass to the host, and those charges may not be stable. The charge −1 is stable by only 0.12 eV, which is within this method's error, so it may not be stable at all. HSE06 often makes so wide a gap too narrow, by a few tenths of an eV or, in the widest, by over 2 eV, so levels may lie further from one edge or both than is given, and one just inside the true gap may be missed. The edges' error also passes into the formation energies of charged states, and of those with a shallow or localised carrier."]}, "run_times": {"this_property": ["Our DFT code, r²SCAN single point (42 atoms, 3×3×3 k-mesh): 23 s on 4 vCPUs (Intel Xeon 6975P-C).", "Our DFT code, HSE06 single point with band energies (42 atoms, 3×3×3 k-mesh, bands at 1 k-point): 2.4 min on 16 vCPUs (AMD EPYC).", "Our DFT code, r²SCAN single point with band energies (42 atoms, 54 k-points, bands at 4 k-points): 15 s on 16 vCPUs (AMD EPYC).", "Our DFT code, r²SCAN DFPT Γ-point phonons, permittivity and Born charges with their ground state (42 atoms, 3×3×3 k-mesh, further k-points of its own for the field's response): 3.0 min on 16 vCPUs (AMD EPYC).", "pydefect, finite-size charge corrections, 14 runs: 2 to 3 s each on 4 vCPUs, summing to 33 s.", "Its runs, timed or not, include those on the perfect crystal, and any on an element, but not those behind its hull of competing phases."]}}